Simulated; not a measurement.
{"step": "Hf(CH3O)(MeCp)2(CH3)* + H* → Hf(CH3O)(MeCp)(CH3)* + MeCpH*", "abbreviations": {"MeCpH": "1-methylcyclopentadiene, C6H8", "MeCp": "methylcyclopentadienyl, C6H7"}, "face": "HfSi(210)", "about": "Part of a network of reactions for the thermal atomic layer deposition of HfSi on itself. The slab was cut from the crystal at rev-vdW-DF2's lattice (a = 6.878, b = 3.778, c = 5.234 Å), and is 6.0 Å thick, with its lowest 42% of atoms held and Si outermost. In rev-vdW-DF2 it had the lowest surface energy of 39 endings of 9 low-index faces that aren't polar, each in its smallest cell, at chemical potentials midway between those of the film's equilibria with its two neighbouring solids. In rev-vdW-DF2's tests of this slab with Cl, CO and an adatom, a finer k-mesh than the energies' moved an energy of adsorption by up to 0.004 eV (0.2%), a wider cell (where the site was the same) by 0.009 eV (0.5%), and more held layers by 0.07 eV (4.1%), where the percentages are of those energies' mean size.", "method": "Plane-wave PAW DFT in our DFT code. rev-vdW-DF2 made the structures and vibrations, from starts that learned potentials proposed, and r²SCAN+rVV10, optB88-vdW and RPBE are single points on those structures. optB88-vdW is close kin to rev-vdW-DF2, so their agreement shows little, and RPBE has no dispersion, so it binds large fragments too weakly. A star marks what is adsorbed. Each fragment is alone in its cell on a clean face, where a film that grows is crowded and rough. Energies are electronic, with no zero-point energy unless they say so. The slab is Hf48Si48, with its lowest 40 atoms held, in a cell of 2.14 nm² by 25 Å, with a dipole correction. Its k-mesh is 2×2 shifted for structures and 2×2 shifted for energies, which are extrapolated from a Gaussian smearing of 0.2 eV. Each energy had a search for lower electronic states. rev-vdW-DF2's also tested for a magnet, and the other methods have spin only where it found one. Wavenumbers are with the slab held still, so by the reduced mass the stretch of a bond to one of its atoms is too low, by up to about half where that atom is much the lighter. Reactants and products are each at their lowest found, and apart, from runs that aren't among those timed here. For a metal complex that any cycle doses, a whole silane, H2, O2, O3 and N2O, that is only among the forms in which it lands from the gas. Atoms count as bonded within 1.22 times the sum of their covalent radii plus 0.1 Å, and hollows of different stacking aren't told apart.", "search": "The learned potential PET-MAD began 64 scans, and refined the lowest. Another learned potential climbed from 32 copies of the lowest tops. DFT tried 2 of the lowest paths, and a lower one may exist. Moves between sites and conformers are taken to be faster than the step. One calculator jumped between all these structures, which is the likely cause of any warning on its trajectory's energy.", "known_errors": ["Against 15 barriers of small molecules on Ru, Rh, Ir and NiAl, derived from measurements (three are those of functionals that match molecular beams, one of them RPBE), the mean absolute error was 0.41 eV (46% of the mean size) in rev-vdW-DF2, 0.50 (55%) in r²SCAN+rVV10, 0.35 (39%) in optB88-vdW and 0.16 (18%) in RPBE. On average rev-vdW-DF2 put the 7 from the gas 0.56 eV (77%) too low, the 5 splittings on the surface 0.29 eV (31%) too low and the 3 recombinations 0.28 eV (22%) too high. In rev-vdW-DF2, 29 differences between them of over 0.2 eV (0.87 on average) were 58% off, and 86% had the right sign. So rev-vdW-DF2 missed our pass mark (0.2 eV and 25%, with differences under 50% off and 85% right in sign). RPBE met it. Trends between faces are barely tested. No measured case had a halogen, a precursor or a large ligand, or was on Mo or a silicide.", "In all 26 whole reactions that were checked against tabulated enthalpies (of metal halides, carbonyls and RuO₄), all four methods put the way from the gaseous precursor to the film too far uphill, by a mean 1.6 to 1.9 eV a molecule (47% to 57% of the mean size). Their spread doesn't show this error, and how it's shared among the steps is unknown.", "A random 162 steps were searched again on PET-MAD alone, about three times as hard and from another seed. In rev-vdW-DF2 its top was over 0.1 eV lower (about 14% of a typical barrier) in 24, and that much higher in 11. Only 10 of the lower ones were converged saddles that lead to the products, and those were at most 0.5 eV lower.", "As a test of the program alone, VASP made r²SCAN+rVV10 single points on the same structures for 1099 steps of smaller fragments without spin. Its barriers differed from our DFT code's by a mean 0.004 eV (0.6% of their mean size), and by at most 0.03."], "outcome": "On the lowest proposed path DFT couldn't converge this step's saddle, so the barrier is only an estimate, which may be too high or too low. The top is no stationary point: DFT relaxed it with its reacting coordinates held where PET-MAD's path was highest, and with springs on any other bond within the adsorbate that was about to part. Its distances from the slab were held too, as a first relaxation slid away from that point or was otherwise unsound. ", "reaction_energy_eV": {"rev-vdW-DF2": -0.56, "r²SCAN+rVV10": -0.51, "optB88-vdW": -0.39, "RPBE": -0.39, "range": "0.17 eV, 37% of their mean size (0.17 eV without RPBE)", "signs": "agree"}, "in_rev-vdW-DF2": {"apart": {"Hf(CH3O)(MeCp)2(CH3)*": "Hf to 1 Hf and 1 Si; C to 1 Hf; H to 1 Hf (×2); O to 1 Hf", "H*": "H to 2 Hf", "Hf(CH3O)(MeCp)(CH3)*": "Hf to 3 Hf and 2 Si; H to 1 Hf; O to 1 Hf", "MeCpH*": "C to 1 Hf (×2); C to 2 Hf; C to 1 Si"}, "at_the_top": {"bonds_to_the_slab_Å": {"Hf1–Hf(s)": [3.63], "C2–Hf(s)": [2.7], "H4–Hf(s)": [2.19], "O36–Hf(s)": [2.14], "H37–Hf(s)": [2.04, 2.04]}, "own_bonds_Å": {"Hf1–C2": 2.32, "C6–C10": 1.5, "C10–C11": 1.44, "C11–C13": 1.39, "Hf1–C15": 2.46, "C13–C15": 1.45, "C10–C17": 1.39, "C15–C17": 1.46, "Hf1–C23": 2.51, "C19–C23": 1.49, "Hf1–C24": 2.51, "C23–C24": 1.43, "Hf1–C26": 2.52, "C24–C26": 1.42, "Hf1–C28": 2.51, "C26–C28": 1.42, "Hf1–C30": 2.48, "C23–C30": 1.42, "C28–C30": 1.42, "Hf1–O36": 2.12, "C32–O36": 1.45}, "bader_charge_e": -0.81, "bader_charges_e": {"Hf1": 2.11, "C2": -0.55, "C6": 0.02, "C10": -0.02, "C11": -0.07, "C13": -0.13, "C15": -0.31, "C17": -0.07, "C19": 0.01, "C23": -0.13, "C24": -0.16, "C26": -0.14, "C28": -0.14, "C30": -0.17, "C32": 0.44, "O36": -1.21}, "work_function_eV": {"clean": 4.4, "with_it": 3.8}, "d_band_centre_of_the_bonded_atoms_when_clean_eV": 1.39, "largest_move_of_a_slab_atom_Å": 0.21, "wavenumbers_cm-1": "35i 35 42 57 61 71 88 93 104 114 123 143 147 151 181 193 206 208 228 233 260 270 284 288 296 320 338 348 366 373 440 458 549 593 600 601 604 620 632 637 703 718 779 798 809 824 843 849 856 893 924 928 956 960 961 996 1001 1016 1023 1030 1044 1052 1058 1064 1116 1118 1144 1203 1210 1217 1225 1234 1295 1345 1346 1350 1356 1375 1383 1397 1397 1400 1407 1419 1426 1438 1442 1445 1482 1485 1517 2702 2870 2871 2890 2905 2935 2946 2950 2968 3001 3004 3012 3033 3092 3106 3121 3123 3137 3147 3157"}}, "notes": ["Whatever has over nine atoms other than H is in a wider cell than the rest. Each energy is taken against its own cell's clean slab."], "run_times": ["a search for a fragment's poses with the learned potential PET-MAD (132 atoms): 1,564 s on 16 vCPUs (AMD EPYC).", "a search for a step's saddles with the learned potential PET-MAD (133 atoms): 7,888 s on 16 vCPUs (AMD EPYC).", "rev-vdW-DF2 search for a saddle and its ends in our DFT code, with the learned potential PET-MAD choosing the steps (133 atoms): 18,500 s on 16 vCPUs (Intel Xeon).", "rev-vdW-DF2 relaxation of a slab in our DFT code (96 atoms): 89 s on 16 vCPUs (AMD EPYC).", "rev-vdW-DF2 single point on a slab in our DFT code, with a search for lower electronic states, 3 runs (96 to 133 atoms): 130 to 369 s each on 16 vCPUs (AMD EPYC, Intel Xeon).", "r²SCAN+rVV10 single point on a slab in our DFT code, with a search for lower electronic states, 2 runs (96 to 133 atoms): 327 to 364 s each on 16 vCPUs (Intel Xeon).", "optB88-vdW single point on a slab in our DFT code, with a search for lower electronic states, 2 runs (96 to 133 atoms): 138 to 141 s each on 16 vCPUs (Intel Xeon).", "RPBE single point on a slab in our DFT code, with a search for lower electronic states, 2 runs (96 to 133 atoms): 66 to 214 s each on 16 vCPUs (AMD EPYC, Intel Xeon).", "searches for saddles and their ends with a learned potential, and not DFT (133 atoms): 30 s on one shared H100.", "rev-vdW-DF2 relaxation of a held top in our DFT code, with the learned potential PET-MAD choosing the steps (133 atoms): 370 s on 16 vCPUs (Intel Xeon).", "rev-vdW-DF2 force constants of an adsorbate by finite differences in our DFT code, 7 runs (133 atoms): 1,495 to 4,390 s each on 16 vCPUs (AMD EPYC, Intel Xeon)."]}